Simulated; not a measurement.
{"material": "Pd₅In₃ on InAlAs₂(001)", "family": "metallic compounds on III–V and II–VI semiconductors", "design": {"semiconductor": "InAlAs2", "face": "(001)", "contact": "Pd5In3"}, "name": "Pd₅In₃ on InAlAs₂(001)", "semiconductor": "InAlAs2", "semiconductor_face": "(001)", "contact": "Pd5In3", "contact_structure": "relaxed from COD 1539292", "contact_space_group": "Pbam", "spin": "none, so any magnetic order is left out", "terminating_element": null, "segregated_element": null, "method": "Periodic cells of alternating semiconductor and contact, each with two interfaces and its own orientation of the contact, which takes the strain. The learned potential PET-MAD chose each cell's endings and arrangement. Our DFT code then relaxed all but the semiconductor's middle in r²SCAN (PAW, 480 eV). A barrier joins r²SCAN's Fermi level to the bulk's HSE06 band edges through the electrostatic potential in that middle, with spin–orbit coupling in the valence edge. It and the interface energy are means of the cell's two interfaces. The interface energy is against the bulk semiconductor and the strained contact, whose strain energy is the learned potential's, at the chemical potentials given, which are in the middle of any range that is left free, and against the pure element for any added atoms. That with no reservoir has each cell at the potentials that favour it least, of those that the two crystals allow with the difference between the two mixed elements held as given. A relaxation has settled once its forces are under 0.12 eV/Å and the next step promises under 0.03 eV, or once they are under 0.35 eV/Å and two steps have gained under 0.03 eV.", "check_against_measurements": {"summary": "This method failed its comparison with measurements on such contacts. Against 47 published barriers of cleanly laid contacts on III–V crystals, nearly all pure metals and two on an antimony-covered face, it was 0.30 eV off (root mean square), and 0.19 eV too low on average. The difference between two contacts on one crystal was 0.22 eV off, which is worse than the 0.17 eV of predicting none, though the difference between two semiconductors under one metal did beat that. These compounds, the ordered alloys and interface energies are unchecked. So these values are this method's, and aren't known to be a real contact's.", "properties": {}}, "notes": ["arsenic's chemical potential is against its layers as r²SCAN relaxed them, which lie much further apart than in grey arsenic", "every interface is clean and at 0 K; the search lets the outer 3 to 4 Å of each crystal mix, which for a reactive metal can take up most or all of the contact, as that may be only 11 Å thick", "the search is short and can miss the lowest arrangement, and the barriers have no image lowering or band bending", "the k-mesh is shifted to leave out the zone's centre, so states at a band's very edge aren't sampled; a negative barrier means that the Fermi level lies in the band, and its size is rough", "VASP supplied the band edges' small steps from the k-mesh to the true extrema, and the spin–orbit shift", "the two mixed elements' chemical potentials differ as the energies of formation of InAs and AlAs do, or as nearly as the contact allows", "InAlAs₂ is an ordered crystal, which stands for the alloy with equal parts"], "caution": "Some of these results are doubtful; see the notes after them.", "electron_barrier_eV": 0.69, "hole_barrier_eV": 0.67, "hse06_band_gap_eV": 1.36, "interface_energy_J_per_m2": 0.82, "interface_energy_with_no_reservoir_J_per_m2": 1.03, "values_are": "means over the cells", "cells_without_a_result": 0, "barrier_standard_error_eV": 0.1, "barrier_standard_error_is": "from the 0.14 eV by which such a contact's cells usually scatter", "chemical_potentials_against_the_elements_eV": {"In": -0.37, "Al": -0.85, "As": -0.37, "Pd": -0.72}, "cells": [{"contact_face": "(110)", "contact_strains_percent": [-0.2, -2.1], "area_angstrom2": 103.6, "formula": "Al24As48In59Pd47", "electron_barrier_eV": 0.74, "hole_barrier_eV": 0.62, "interface_energy_J_per_m2": 0.79, "k_mesh": [4, 2, 1], "largest_force_eV_per_angstrom": 0.057, "relaxation_settled": true, "thickest_mixed_layer_angstrom": 0.0, "contact_atoms": 77, "contact_atoms_over_3.6_angstrom_from_the_semiconductors": 49, "structure_from_the_learned_potential": {"lattice_angstrom": [[8.311, 0.0, 0.0], [0.0, 12.467, 0.0], [-4.159, -3.872, 38.158]], "species": ["Pd", "Pd", "In", "In", "In", "In", "Pd", "Pd", "In", "In", "Pd", "Pd", "Pd", "Pd", "Pd", "Pd", "Pd", "In", "In", "Pd", "In", "In", "In", "Pd", "In", "In", "In", "As", "As", "As", "As", "As", "As", "In", "Al", "Al", "Al", "Al", "Al", "Al", "As", "As", "As", "As", "As", "As", "In", "In", "In", "In", "In", "In", "As", "As", "As", "As", "As", "As", "Al", "Al", "Al", "Al", "Al", "Al", "As", "As", "As", "As", "As", "As", "In", "In", "In", "In", "In", "In", "As", "As", "As", "As", "As", "As", "Al", "Al", "Al", "Al", "Al", "Al", "As", "As", "As", "As", "As", "As", "In", "In", "In", "In", "In", "In", "As", "As", "As", "As", "As", "As", "Al", "Al", "Al", "Al", "Al", "Al", "As", "As", "As", "As", "As", "As", "In", "In", "In", "In", "In", "In", "In", "In", "Pd", "Pd", "Pd", "Pd", "In", "In", "In", "In", "Pd", "Pd", "Pd", "Pd", "Pd", "Pd", "Pd", "Pd", "Pd", "Pd", "In", "In", "Pd", "Pd", "In", "In", "In", "In", "Pd", "Pd", "In", "In", "Pd", "Pd", "Pd", "Pd", "Pd", "Pd", "In", "In", "Pd", "Pd", "Pd", "Pd", "In", "In", "Pd", "Pd", "Pd", "Pd", "Pd", "Pd", "In", "In"], "cartesian_positions_angstrom": [[4.134, 7.756, -14.648], [8.333, 7.759, -14.645], [6.232, 3.129, -14.241], [2.077, 3.204, -14.045], [2.079, 9.429, -14.223], [6.232, 9.358, -14.328], [-0.006, 11.029, -13.787], [4.161, 11.032, -13.786], [0.104, 5.469, -13.074], [4.052, 5.467, -13.074], [6.231, 0.63, -12.961], [2.079, 0.638, -12.93], [6.232, 7.278, -12.528], [2.079, 7.304, -12.516], [8.298, 2.541, -12.441], [4.168, 2.544, -12.443], [6.235, 4.464, -11.983], [8.301, 8.746, -11.663], [4.164, 8.746, -11.656], [2.077, 10.452, -11.653], [8.33, -0.15, -11.371], [4.135, -0.151, -11.366], [2.078, 2.729, -10.546], [6.232, 10.502, -11.873], [2.079, 5.822, -10.283], [6.233, 2.381, -10.384], [6.234, 6.219, -10.041], [0.424, 10.398, -8.642], [3.739, 10.398, -8.632], [0.058, 2.06, -8.748], [4.102, 2.059, -8.749], [4.087, 6.247, -8.555], [0.071, 6.248, -8.555], [6.233, 10.375, -9.265], [0.057, 0.009, -7.283], [8.311, 4.12, -7.274], [8.372, 8.349, -7.228], [4.111, 0.011, -7.28], [4.159, 4.119, -7.275], [4.103, 8.347, -7.227], [6.24, 0.004, -5.958], [6.235, 4.139, -5.923], [6.238, 8.325, -5.932], [2.082, 0.025, -5.878], [2.08, 4.137, -5.919], [2.081, 8.307, -5.843], [6.233, 10.389, -4.298], [6.233, 2.078, -4.298], [6.233, 6.233, -4.298], [2.078, 10.389, -4.298], [2.078, 2.078, -4.298], [2.078, 6.233, -4.298], [0.0, 10.389, -2.695], [0.0, 2.078, -2.695], [0.0, 6.233, -2.695], [4.156, 10.389, -2.695], [4.156, 2.078, -2.695], [4.156, 6.233, -2.695], [0.0, 0.0, -1.348], [8.311, 4.156, -1.348], [8.311, 8.311, -1.348], [4.156, 0.0, -1.348], [4.156, 4.156, -1.348], [4.156, 8.311, -1.348], [6.233, 0.0, 0.0], [6.233, 4.156, 0.0], [6.233, 8.311, 0.0], [2.078, 0.0, 0.0], [2.078, 4.156, 0.0], [2.078, 8.311, 0.0], [6.233, 10.389, 1.603], [6.233, 2.078, 1.603], [6.233, 6.233, 1.603], [2.078, 10.389, 1.603], [2.078, 2.078, 1.603], [2.078, 6.233, 1.603], [0.0, 10.389, 3.206], [0.0, 2.078, 3.206], [0.0, 6.233, 3.206], [4.156, 10.389, 3.206], [4.156, 2.078, 3.206], [4.156, 6.233, 3.206], [0.0, 0.0, 4.554], [8.311, 4.156, 4.554], [8.311, 8.311, 4.554], [4.156, 0.0, 4.554], [4.156, 4.156, 4.554], [4.156, 8.311, 4.554], [6.233, 0.002, 5.914], [6.233, 4.147, 5.882], [6.234, 8.301, 5.915], [2.077, 0.002, 5.914], [2.077, 4.146, 5.882], [2.077, 8.3, 5.915], [2.073, 10.386, 7.514], [2.073, 6.2, 7.503], [6.231, 6.2, 7.504], [6.23, 10.386, 7.514], [2.074, 2.097, 7.509], [6.229, 2.097, 7.51], [4.153, 6.161, 9.105], [4.153, 10.377, 9.131], [8.308, 2.132, 9.12], [4.152, 2.133, 9.12], [-0.002, 6.158, 9.109], [-0.003, 10.379, 9.135], [4.152, 8.24, 10.414], [-0.002, 8.24, 10.415], [4.154, 0.041, 10.403], [8.31, 0.044, 10.41], [4.151, 4.155, 10.573], [8.307, 4.15, 10.577], [6.23, 8.122, 11.746], [2.075, 8.126, 11.749], [6.229, 0.14, 11.769], [2.08, 0.139, 11.77], [2.075, 4.174, 11.974], [6.226, 4.172, 11.974], [2.081, 10.374, 13.072], [6.227, 10.372, 13.065], [2.108, 2.091, 13.624], [6.192, 2.09, 13.625], [2.073, 6.22, 13.742], [6.228, 6.217, 13.741], [8.306, 8.944, 14.872], [4.154, 8.944, 14.873], [8.304, 6.275, 15.416], [4.15, 6.275, 15.416], [2.072, 10.641, 15.662], [6.23, 10.643, 15.653], [8.307, -0.061, 15.993], [4.151, -0.065, 15.998], [8.306, 3.619, 16.135], [4.149, 3.62, 16.13], [2.071, 1.752, 16.212], [6.228, 1.754, 16.214], [6.23, 7.97, 16.502], [2.073, 7.965, 16.491], [6.227, 5.199, 17.139], [2.072, 5.198, 17.148], [8.3, 9.94, 17.455], [4.156, 9.939, 17.454], [6.229, 11.936, 18.033], [2.072, 11.939, 18.042], [8.309, 7.018, 18.04], [4.148, 7.018, 18.041], [8.303, 1.398, 18.363], [4.154, 1.398, 18.364], [6.228, 3.023, 18.757], [2.074, 3.006, 18.754], [6.229, 9.274, 18.994], [2.073, 9.27, 18.966], [8.31, 4.62, 19.303], [4.146, 4.621, 19.306], [8.304, 11.528, 19.848], [4.154, 11.527, 19.848], [6.229, 6.634, 19.789], [2.073, 6.642, 19.811], [6.228, 0.835, 20.491], [2.073, 0.821, 20.52], [8.312, 8.676, 20.577], [4.145, 8.675, 20.576], [8.31, 2.422, 21.224], [4.149, 2.422, 21.226], [6.229, 4.231, 21.379], [2.073, 4.214, 21.357], [6.23, 10.573, 21.506], [2.075, 10.547, 21.464], [8.299, 6.135, 21.613], [4.158, 6.135, 21.614], [8.269, -0.05, 22.435], [4.189, -0.05, 22.436], [6.228, 7.865, 22.435], [2.072, 7.879, 22.47], [6.23, 1.912, 23.156], [2.075, 1.919, 23.185], [8.281, 9.59, 23.195], [4.177, 9.59, 23.196]]}, "structure_relaxed_in_r2scan": {"lattice_angstrom": [[8.311, 0.0, 0.0], [0.0, 12.467, 0.0], [-4.162, -3.931, 38.137]], "species": ["Pd", "Pd", "In", "In", "In", "In", "Pd", "Pd", "In", "In", "Pd", "Pd", "Pd", "Pd", "Pd", "Pd", "Pd", "In", "In", "Pd", "In", "In", "In", "Pd", "In", "In", "In", "As", "As", "As", "As", "As", "As", "In", "Al", "Al", "Al", "Al", "Al", "Al", "As", "As", "As", "As", "As", "As", "In", "In", "In", "In", "In", "In", "As", "As", "As", "As", "As", "As", "Al", "Al", "Al", "Al", "Al", "Al", "As", "As", "As", "As", "As", "As", "In", "In", "In", "In", "In", "In", "As", "As", "As", "As", "As", "As", "Al", "Al", "Al", "Al", "Al", "Al", "As", "As", "As", "As", "As", "As", "In", "In", "In", "In", "In", "In", "As", "As", "As", "As", "As", "As", "Al", "Al", "Al", "Al", "Al", "Al", "As", "As", "As", "As", "As", "As", "In", "In", "In", "In", "In", "In", "In", "In", "Pd", "Pd", "Pd", "Pd", "In", "In", "In", "In", "Pd", "Pd", "Pd", "Pd", "Pd", "Pd", "Pd", "Pd", "Pd", "Pd", "In", "In", "Pd", "Pd", "In", "In", "In", "In", "Pd", "Pd", "In", "In", "Pd", "Pd", "Pd", "Pd", "Pd", "Pd", "In", "In", "Pd", "Pd", "Pd", "Pd", "In", "In", "Pd", "Pd", "Pd", "Pd", "Pd", "Pd", "In", "In"], "cartesian_positions_angstrom": [[4.14, 7.797, -14.638], [8.326, 7.798, -14.637], [6.233, 3.147, -14.234], [2.077, 3.215, -14.044], [2.078, 9.465, -14.194], [6.233, 9.404, -14.302], [0.002, 11.052, -13.794], [4.152, 11.052, -13.794], [0.108, 5.484, -13.055], [4.046, 5.483, -13.055], [6.233, 0.632, -13.017], [2.078, 0.629, -13.011], [6.233, 7.33, -12.5], [2.078, 7.319, -12.53], [8.297, 2.578, -12.466], [4.169, 2.58, -12.467], [6.233, 4.473, -11.973], [8.319, 8.797, -11.682], [4.147, 8.797, -11.681], [2.077, 10.532, -11.621], [8.337, -0.084, -11.392], [4.129, -0.084, -11.391], [2.078, 2.78, -10.568], [6.232, 10.568, -11.867], [2.078, 5.886, -10.284], [6.234, 2.419, -10.338], [6.234, 6.212, -10.031], [0.44, 10.35, -8.652], [3.718, 10.348, -8.652], [0.071, 2.042, -8.745], [4.085, 2.042, -8.746], [4.084, 6.233, -8.536], [0.073, 6.233, -8.536], [6.234, 10.4, -9.268], [0.054, -0.017, -7.291], [8.309, 4.103, -7.273], [8.366, 8.328, -7.217], [4.105, -0.017, -7.292], [4.159, 4.103, -7.273], [4.102, 8.328, -7.216], [6.235, -0.003, -5.96], [6.234, 4.135, -5.912], [6.234, 8.318, -5.921], [2.079, 0.015, -5.879], [2.078, 4.133, -5.912], [2.078, 8.301, -5.833], [6.233, 10.389, -4.298], [6.233, 2.078, -4.298], [6.233, 6.233, -4.298], [2.078, 10.389, -4.298], [2.078, 2.078, -4.298], [2.078, 6.233, -4.298], [0.0, 10.389, -2.695], [0.0, 2.078, -2.695], [0.0, 6.233, -2.695], [4.156, 10.389, -2.695], [4.156, 2.078, -2.695], [4.156, 6.233, -2.695], [0.0, 0.0, -1.348], [8.311, 4.156, -1.348], [8.311, 8.311, -1.348], [4.156, 0.0, -1.348], [4.156, 4.156, -1.348], [4.156, 8.311, -1.348], [6.233, 0.0, 0.0], [6.233, 4.156, 0.0], [6.233, 8.311, 0.0], [2.078, 0.0, 0.0], [2.078, 4.156, 0.0], [2.078, 8.311, 0.0], [6.233, 10.389, 1.603], [6.233, 2.078, 1.603], [6.233, 6.233, 1.603], [2.078, 10.389, 1.603], [2.078, 2.078, 1.603], [2.078, 6.233, 1.603], [0.0, 10.389, 3.206], [0.0, 2.078, 3.206], [0.0, 6.233, 3.206], [4.156, 10.389, 3.206], [4.156, 2.078, 3.206], [4.156, 6.233, 3.206], [0.0, 0.0, 4.554], [8.311, 4.156, 4.554], [8.311, 8.311, 4.554], [4.156, 0.0, 4.554], [4.156, 4.156, 4.554], [4.156, 8.311, 4.554], [6.233, 0.01, 5.916], [6.233, 4.157, 5.883], [6.233, 8.306, 5.917], [2.078, 0.01, 5.917], [2.078, 4.157, 5.883], [2.078, 8.306, 5.918], [2.076, 10.392, 7.516], [2.076, 6.207, 7.508], [6.23, 6.207, 7.508], [6.23, 10.392, 7.515], [2.075, 2.107, 7.507], [6.231, 2.108, 7.507], [4.153, 6.172, 9.104], [4.154, 10.394, 9.129], [8.308, 2.155, 9.107], [4.153, 2.154, 9.107], [-0.002, 6.174, 9.101], [-0.003, 10.391, 9.126], [4.151, 8.256, 10.416], [-0.003, 8.255, 10.415], [4.153, 0.067, 10.399], [8.307, 0.063, 10.391], [4.151, 4.167, 10.587], [8.308, 4.172, 10.582], [6.23, 8.135, 11.753], [2.074, 8.138, 11.755], [6.234, 0.175, 11.753], [2.07, 0.176, 11.749], [2.071, 4.198, 11.98], [6.232, 4.196, 11.978], [2.064, 10.406, 13.04], [6.231, 10.401, 13.042], [2.023, 2.108, 13.639], [6.277, 2.11, 13.642], [2.071, 6.239, 13.766], [6.226, 6.235, 13.764], [8.3, 8.945, 14.898], [4.153, 8.945, 14.897], [8.303, 6.271, 15.431], [4.15, 6.272, 15.431], [2.072, 10.635, 15.615], [6.225, 10.641, 15.616], [8.307, -0.06, 16.02], [4.145, -0.056, 16.016], [8.306, 3.637, 16.148], [4.146, 3.637, 16.155], [2.07, 1.786, 16.234], [6.226, 1.789, 16.237], [6.226, 7.975, 16.531], [2.071, 7.975, 16.511], [6.226, 5.206, 17.212], [2.07, 5.211, 17.22], [8.297, 9.945, 17.474], [4.155, 9.948, 17.475], [6.226, 11.934, 18.014], [2.071, 11.932, 18.019], [8.309, 7.021, 18.049], [4.143, 7.021, 18.049], [8.3, 1.403, 18.369], [4.152, 1.402, 18.371], [6.226, 3.011, 18.783], [2.07, 3.002, 18.77], [6.226, 9.275, 18.997], [2.071, 9.272, 18.966], [8.304, 4.614, 19.32], [4.148, 4.614, 19.318], [8.302, 11.514, 19.843], [4.15, 11.513, 19.844], [6.226, 6.633, 19.79], [2.07, 6.637, 19.809], [6.226, 0.813, 20.493], [2.07, 0.812, 20.5], [8.311, 8.666, 20.561], [4.141, 8.666, 20.56], [8.309, 2.403, 21.21], [4.143, 2.403, 21.21], [6.226, 4.208, 21.399], [2.071, 4.192, 21.368], [6.226, 10.543, 21.501], [2.07, 10.525, 21.454], [8.297, 6.116, 21.609], [4.155, 6.116, 21.608], [8.272, -0.082, 22.426], [4.18, -0.082, 22.426], [6.226, 7.834, 22.415], [2.07, 7.842, 22.444], [6.226, 1.866, 23.14], [2.07, 1.873, 23.182], [8.284, 9.561, 23.17], [4.168, 9.561, 23.17]]}}, {"contact_face": "(010)", "contact_strains_percent": [3.9, 3.8], "area_angstrom2": 103.6, "formula": "Al24As48In72Pd68", "electron_barrier_eV": 0.65, "hole_barrier_eV": 0.71, "interface_energy_J_per_m2": 0.85, "rough_electron_barriers_at_the_semiconductors_upper_and_lower_faces_from_the_field_in_its_middle_eV": [0.76, 0.54], "depth_of_the_deepest_atom_whose_bonding_differs_from_the_bulks_angstrom": 5.9, "k_mesh": [4, 2, 1], "largest_force_eV_per_angstrom": 0.054, "relaxation_settled": true, "thickest_mixed_layer_angstrom": 1.7, "contact_atoms": 112, "contact_atoms_over_3.6_angstrom_from_the_semiconductors": 84, "structure_from_the_learned_potential": {"lattice_angstrom": [[4.156, 4.156, 0.0], [-12.467, 12.467, 0.0], [4.591, -7.093, 44.045]], "species": ["In", "In", "In", "In", "Pd", "Pd", "Pd", "Pd", "In", "Pd", "Pd", "In", "In", "Pd", "In", "Pd", "Pd", "Pd", "Pd", "In", "Pd", "In", "In", "In", "In", "In", "In", "In", "As", "As", "As", "As", "As", "As", "Al", "Al", "Al", "Al", "Al", "Al", "Pd", "As", "As", "As", "As", "As", "As", "In", "In", "In", "In", "In", "In", "As", "As", "As", "As", "As", "As", "Al", "Al", "Al", "Al", "Al", "Al", "As", "As", "As", "As", "As", "As", "In", "In", "In", "In", "In", "In", "As", "As", "As", "As", "As", "As", "Al", "Al", "Al", "Al", "Al", "Al", "As", "As", "As", "As", "As", "As", "In", "In", "In", "In", "In", "In", "As", "As", "As", "As", "As", "As", "Al", "Al", "Al", "Al", "Al", "Al", "As", "As", "As", "As", "As", "As", "In", "In", "In", "In", "In", "In", "Pd", "Pd", "Pd", "In", "In", "Pd", "In", "In", "Pd", "Pd", "Pd", "In", "In", "In", "In", "Pd", "Pd", "Pd", "Pd", "Pd", "Pd", "Pd", "Pd", "In", "In", "In", "In", "Pd", "Pd", "Pd", "Pd", "In", "In", "In", "In", "Pd", "Pd", "Pd", "Pd", "Pd", "Pd", "Pd", "Pd", "In", "In", "In", "In", "Pd", "Pd", "Pd", "Pd", "Pd", "Pd", "Pd", "Pd", "In", "In", "In", "In", "Pd", "Pd", "Pd", "Pd", "In", "In", "In", "In", "Pd", "Pd", "Pd", "Pd", "Pd", "Pd", "Pd", "Pd", "In", "In", "In", "In", "Pd", "Pd", "Pd", "Pd", "Pd", "Pd", "Pd", "Pd"], "cartesian_positions_angstrom": [[-11.19, 11.745, -14.331], [-1.611, 2.583, -14.309], [-5.0, 5.599, -14.326], [-8.052, 8.754, -14.154], [-9.026, 13.895, -13.898], [-2.964, 7.892, -13.97], [-5.831, 10.912, -13.795], [0.685, 4.769, -13.778], [-1.728, 5.65, -13.143], [0.459, 7.663, -12.842], [3.325, 4.582, -12.717], [-8.135, 11.647, -12.64], [1.185, 2.412, -12.639], [-2.988, 10.71, -12.643], [-5.116, 8.629, -12.584], [-6.132, 13.654, -12.478], [-10.542, 12.417, -11.785], [-4.104, 6.224, -11.752], [-1.007, 3.55, -11.494], [-8.486, 14.79, -11.378], [-7.435, 9.287, -11.289], [-1.877, 8.343, -11.501], [1.346, 5.615, -11.075], [-5.324, 11.39, -11.058], [-6.28, 6.941, -10.079], [-9.981, 10.485, -9.958], [-2.093, 5.542, -10.038], [-10.724, 13.592, -9.433], [-0.294, 2.768, -9.223], [-7.768, 10.221, -8.696], [0.038, 6.423, -8.679], [-4.264, 10.505, -8.66], [-4.165, 6.346, -8.565], [-8.2, 14.338, -8.581], [-4.111, 12.477, -7.223], [-8.182, 12.243, -7.296], [-0.061, 8.428, -7.236], [-4.146, 8.438, -7.27], [-0.027, -0.206, -7.278], [-0.085, 4.349, -7.334], [-1.822, 1.064, -8.38], [-6.187, 12.474, -5.875], [-10.359, 12.453, -5.989], [-2.104, 8.33, -5.898], [-6.196, 8.305, -5.886], [2.0, 4.155, -5.926], [-2.111, 4.175, -5.914], [-6.233, 10.389, -4.298], [-6.233, 14.545, -4.298], [-2.078, 6.233, -4.298], [-6.233, 6.233, -4.298], [2.078, 2.078, -4.298], [2.078, 6.233, -4.298], [-4.156, 10.389, -2.695], [-8.311, 10.389, -2.695], [0.0, 6.233, -2.695], [-4.156, 6.233, -2.695], [-8.311, 14.545, -2.695], [0.0, 2.078, -2.695], [-4.156, 12.467, -1.348], [-8.311, 12.467, -1.348], [0.0, 8.311, -1.348], [-4.156, 8.311, -1.348], [0.0, 0.0, -1.348], [0.0, 4.156, -1.348], [-6.233, 12.467, 0.0], [-10.389, 12.467, 0.0], [-2.078, 8.311, 0.0], [-6.233, 8.311, 0.0], [2.078, 4.156, 0.0], [-2.078, 4.156, 0.0], [-6.233, 10.389, 1.603], [-6.233, 14.545, 1.603], [-2.078, 6.233, 1.603], [-6.233, 6.233, 1.603], [2.078, 2.078, 1.603], [2.078, 6.233, 1.603], [-4.156, 10.389, 3.206], [-8.311, 10.389, 3.206], [0.0, 6.233, 3.206], [-4.156, 6.233, 3.206], [-8.311, 14.545, 3.206], [0.0, 2.078, 3.206], [-4.156, 12.467, 4.554], [-8.311, 12.467, 4.554], [0.0, 8.311, 4.554], [-4.156, 8.311, 4.554], [0.0, 0.0, 4.554], [0.0, 4.156, 4.554], [-6.231, 12.455, 5.914], [-10.379, 12.424, 5.903], [-2.082, 8.325, 5.903], [-6.233, 8.31, 5.924], [2.079, 4.145, 5.888], [-2.09, 4.172, 5.894], [-10.389, 14.518, 7.465], [2.07, 6.236, 7.465], [-2.16, 6.252, 7.501], [-10.33, 10.359, 7.541], [-2.079, 10.384, 7.536], [-6.228, 10.392, 7.54], [-0.036, 6.207, 9.022], [-8.31, 14.546, 9.069], [-0.0, 2.064, 9.057], [-4.147, 10.381, 9.16], [-4.187, 6.275, 9.194], [-8.268, 10.326, 9.205], [-0.024, 8.246, 10.379], [0.014, 4.153, 10.375], [-8.277, 12.493, 10.419], [4.098, 4.149, 10.406], [-4.242, 8.374, 10.599], [-8.185, 8.224, 10.609], [-2.075, 3.998, 11.68], [-10.422, 12.503, 11.712], [-2.063, 8.378, 11.773], [-6.212, 12.366, 11.779], [2.042, 4.232, 11.791], [-6.2, 8.305, 12.213], [-2.477, 6.152, 13.044], [-9.864, 10.335, 13.156], [1.776, 2.108, 13.329], [-1.901, 2.124, 13.552], [-5.675, 6.003, 13.704], [-6.705, 10.608, 13.714], [-11.76, 12.031, 14.218], [-8.847, 11.407, 15.3], [-3.436, 5.2, 15.283], [-4.086, 10.429, 15.35], [-0.946, 6.983, 15.383], [0.09, 2.088, 15.382], [-7.621, 13.892, 15.551], [2.592, 3.762, 15.708], [1.407, 6.126, 16.138], [-6.039, 11.86, 16.264], [-2.01, 9.21, 16.326], [-1.143, 4.102, 16.602], [-4.413, 7.208, 16.674], [-10.738, 12.885, 16.704], [-7.702, 9.577, 16.758], [-5.069, 9.483, 17.812], [-2.039, 6.335, 17.828], [-10.216, 10.34, 17.802], [-8.268, 12.491, 17.879], [1.17, 3.13, 17.857], [-7.052, 7.296, 17.925], [-3.927, 4.139, 17.846], [-0.773, 1.068, 17.971], [-2.412, 8.905, 19.006], [-5.539, 12.016, 18.985], [-8.656, 15.114, 18.91], [0.738, 5.788, 18.899], [-4.447, 6.985, 19.422], [-7.451, 10.036, 19.449], [-10.662, 13.225, 19.425], [-1.246, 3.816, 19.363], [-6.774, 7.694, 20.638], [-9.803, 10.901, 20.456], [-0.513, 1.499, 20.627], [-3.556, 4.658, 20.47], [-4.662, 9.792, 20.587], [-7.748, 12.958, 20.564], [1.595, 3.611, 20.55], [-1.467, 6.71, 20.522], [-1.732, 9.52, 21.674], [-4.947, 12.741, 21.674], [-7.974, 15.771, 21.662], [1.294, 6.475, 21.662], [-3.709, 7.591, 22.068], [-6.85, 10.753, 22.111], [-9.96, 13.857, 22.078], [-0.618, 4.484, 22.068], [-6.205, 8.249, 23.218], [-9.43, 11.275, 23.145], [-0.011, 1.972, 23.233], [-3.224, 4.984, 23.146], [-4.137, 10.336, 23.274], [-7.345, 13.354, 23.346], [2.073, 4.047, 23.275], [-1.151, 7.06, 23.313], [-1.648, 9.654, 24.373], [-4.741, 12.848, 24.389], [-7.851, 15.946, 24.385], [1.403, 6.537, 24.383], [-3.809, 7.39, 24.777], [-6.98, 10.69, 24.827], [-9.992, 13.719, 24.784], [-0.856, 4.371, 24.786], [-4.669, 9.712, 25.837], [-7.657, 13.035, 26.064], [1.456, 3.538, 25.858], [-1.503, 6.694, 26.009], [-6.719, 7.685, 25.92], [-9.72, 10.942, 25.934], [-0.599, 1.486, 25.938], [-3.621, 4.581, 25.942], [-2.304, 9.052, 27.036], [-5.323, 12.045, 27.028], [-8.676, 15.36, 27.02], [0.791, 5.864, 27.136], [-4.458, 6.818, 27.456], [-7.59, 9.911, 27.53], [-10.808, 13.088, 27.398], [-1.421, 3.703, 27.515], [-4.961, 9.396, 28.527], [-8.397, 12.365, 28.608], [1.139, 3.211, 28.574], [-1.903, 6.246, 28.678], [-7.025, 7.317, 28.71], [-10.486, 10.235, 28.492], [-0.96, 1.121, 28.735], [-3.988, 4.17, 28.72]]}, "structure_relaxed_in_r2scan": {"lattice_angstrom": [[4.156, 4.156, 0.0], [-12.467, 12.467, 0.0], [4.58, -7.108, 44.06]], "species": ["In", "In", "In", "In", "Pd", "Pd", "Pd", "Pd", "In", "Pd", "Pd", "In", "In", "Pd", "In", "Pd", "Pd", "Pd", "Pd", "In", "Pd", "In", "In", "In", "In", "In", "In", "In", "As", "As", "As", "As", "As", "As", "Al", "Al", "Al", "Al", "Al", "Al", "Pd", "As", "As", "As", "As", "As", "As", "In", "In", "In", "In", "In", "In", "As", "As", "As", "As", "As", "As", "Al", "Al", "Al", "Al", "Al", "Al", "As", "As", "As", "As", "As", "As", "In", "In", "In", "In", "In", "In", "As", "As", "As", "As", "As", "As", "Al", "Al", "Al", "Al", "Al", "Al", "As", "As", "As", "As", "As", "As", "In", "In", "In", "In", "In", "In", "As", "As", "As", "As", "As", "As", "Al", "Al", "Al", "Al", "Al", "Al", "As", "As", "As", "As", "As", "As", "In", "In", "In", "In", "In", "In", "Pd", "Pd", "Pd", "In", "In", "Pd", "In", "In", "Pd", "Pd", "Pd", "In", "In", "In", "In", "Pd", "Pd", "Pd", "Pd", "Pd", "Pd", "Pd", "Pd", "In", "In", "In", "In", "Pd", "Pd", "Pd", "Pd", "In", "In", "In", "In", "Pd", "Pd", "Pd", "Pd", "Pd", "Pd", "Pd", "Pd", "In", "In", "In", "In", "Pd", "Pd", "Pd", "Pd", "Pd", "Pd", "Pd", "Pd", "In", "In", "In", "In", "Pd", "Pd", "Pd", "Pd", "In", "In", "In", "In", "Pd", "Pd", "Pd", "Pd", "Pd", "Pd", "Pd", "Pd", "In", "In", "In", "In", "Pd", "Pd", "Pd", "Pd", "Pd", "Pd", "Pd", "Pd"], "cartesian_positions_angstrom": [[-11.212, 11.735, -14.366], [-1.614, 2.567, -14.342], [-5.02, 5.599, -14.365], [-8.078, 8.744, -14.19], [-9.018, 13.907, -13.898], [-3.019, 7.903, -14.015], [-5.828, 10.905, -13.792], [0.689, 4.763, -13.757], [-1.741, 5.676, -13.177], [0.481, 7.677, -12.858], [3.32, 4.578, -12.736], [-8.132, 11.642, -12.674], [1.194, 2.398, -12.628], [-2.99, 10.738, -12.63], [-5.142, 8.624, -12.579], [-6.124, 13.629, -12.48], [-10.533, 12.387, -11.821], [-4.09, 6.238, -11.778], [-0.994, 3.619, -11.533], [-8.509, 14.808, -11.353], [-7.441, 9.299, -11.281], [-1.888, 8.344, -11.561], [1.389, 5.665, -11.058], [-5.365, 11.365, -11.009], [-6.262, 6.944, -10.069], [-10.006, 10.468, -9.942], [-2.09, 5.563, -10.009], [-10.792, 13.503, -9.412], [-0.256, 2.807, -9.268], [-7.794, 10.237, -8.66], [0.039, 6.418, -8.66], [-4.236, 10.492, -8.65], [-4.17, 6.34, -8.54], [-8.247, 14.322, -8.597], [-4.123, 12.472, -7.214], [-8.206, 12.251, -7.282], [-0.059, 8.417, -7.219], [-4.143, 8.428, -7.255], [0.002, -0.24, -7.268], [-0.083, 4.338, -7.335], [-1.74, 1.104, -8.322], [-6.199, 12.473, -5.868], [-10.361, 12.442, -5.948], [-2.105, 8.33, -5.881], [-6.202, 8.307, -5.88], [1.999, 4.158, -5.941], [-2.108, 4.174, -5.91], [-6.233, 10.389, -4.298], [-6.233, 14.545, -4.298], [-2.078, 6.233, -4.298], [-6.233, 6.233, -4.298], [2.078, 2.078, -4.298], [2.078, 6.233, -4.298], [-4.156, 10.389, -2.695], [-8.311, 10.389, -2.695], [0.0, 6.233, -2.695], [-4.156, 6.233, -2.695], [-8.311, 14.545, -2.695], [0.0, 2.078, -2.695], [-4.156, 12.467, -1.348], [-8.311, 12.467, -1.348], [0.0, 8.311, -1.348], [-4.156, 8.311, -1.348], [0.0, 0.0, -1.348], [0.0, 4.156, -1.348], [-6.233, 12.467, 0.0], [-10.389, 12.467, 0.0], [-2.078, 8.311, 0.0], [-6.233, 8.311, 0.0], [2.078, 4.156, 0.0], [-2.078, 4.156, 0.0], [-6.233, 10.389, 1.603], [-6.233, 14.545, 1.603], [-2.078, 6.233, 1.603], [-6.233, 6.233, 1.603], [2.078, 2.078, 1.603], [2.078, 6.233, 1.603], [-4.156, 10.389, 3.206], [-8.311, 10.389, 3.206], [0.0, 6.233, 3.206], [-4.156, 6.233, 3.206], [-8.311, 14.545, 3.206], [0.0, 2.078, 3.206], [-4.156, 12.467, 4.554], [-8.311, 12.467, 4.554], [0.0, 8.311, 4.554], [-4.156, 8.311, 4.554], [0.0, 0.0, 4.554], [0.0, 4.156, 4.554], [-6.231, 12.456, 5.907], [-10.379, 12.424, 5.896], [-2.081, 8.327, 5.897], [-6.232, 8.311, 5.917], [2.079, 4.146, 5.884], [-2.089, 4.174, 5.889], [-10.383, 14.517, 7.458], [2.07, 6.239, 7.458], [-2.152, 6.255, 7.494], [-10.326, 10.359, 7.534], [-2.074, 10.385, 7.53], [-6.221, 10.391, 7.531], [-0.033, 6.214, 9.01], [-8.306, 14.54, 9.052], [0.001, 2.066, 9.035], [-4.143, 10.384, 9.136], [-4.179, 6.284, 9.171], [-8.264, 10.317, 9.18], [-0.025, 8.259, 10.366], [0.015, 4.155, 10.356], [-8.264, 12.482, 10.398], [4.099, 4.149, 10.381], [-4.226, 8.38, 10.584], [-8.18, 8.222, 10.595], [-2.073, 4.011, 11.649], [-10.41, 12.499, 11.655], [-2.055, 8.387, 11.755], [-6.204, 12.351, 11.758], [2.042, 4.238, 11.766], [-6.188, 8.304, 12.171], [-2.431, 6.161, 13.042], [-9.906, 10.339, 13.117], [1.795, 2.095, 13.295], [-1.924, 2.138, 13.542], [-5.674, 6.018, 13.686], [-6.707, 10.592, 13.706], [-11.716, 12.015, 14.29], [-8.868, 11.422, 15.264], [-3.423, 5.172, 15.264], [-4.07, 10.416, 15.351], [-0.988, 6.99, 15.407], [0.111, 2.09, 15.349], [-7.564, 13.868, 15.57], [2.588, 3.8, 15.692], [1.383, 6.157, 16.131], [-6.068, 11.767, 16.292], [-1.979, 9.252, 16.35], [-1.141, 4.072, 16.642], [-4.373, 7.2, 16.678], [-10.747, 12.896, 16.75], [-7.762, 9.566, 16.759], [-5.092, 9.469, 17.804], [-2.025, 6.318, 17.86], [-10.232, 10.347, 17.844], [-8.29, 12.512, 17.882], [1.193, 3.131, 17.849], [-7.049, 7.304, 17.937], [-3.901, 4.123, 17.86], [-0.768, 1.074, 17.992], [-2.427, 8.893, 19.003], [-5.552, 12.006, 18.991], [-8.66, 15.116, 18.93], [0.736, 5.773, 18.895], [-4.482, 6.974, 19.424], [-7.468, 10.007, 19.455], [-10.681, 13.243, 19.462], [-1.238, 3.794, 19.398], [-6.79, 7.671, 20.662], [-9.789, 10.932, 20.473], [-0.524, 1.496, 20.666], [-3.542, 4.667, 20.466], [-4.696, 9.768, 20.595], [-7.719, 12.969, 20.577], [1.6, 3.628, 20.565], [-1.462, 6.713, 20.55], [-1.71, 9.51, 21.666], [-4.946, 12.76, 21.67], [-7.952, 15.788, 21.686], [1.304, 6.508, 21.678], [-3.696, 7.601, 22.068], [-6.834, 10.769, 22.13], [-9.931, 13.879, 22.085], [-0.598, 4.509, 22.086], [-6.189, 8.266, 23.226], [-9.417, 11.286, 23.146], [0.023, 2.009, 23.254], [-3.22, 4.996, 23.135], [-4.116, 10.365, 23.278], [-7.334, 13.359, 23.387], [2.105, 4.071, 23.301], [-1.143, 7.077, 23.354], [-1.641, 9.68, 24.366], [-4.712, 12.866, 24.386], [-7.824, 15.963, 24.395], [1.411, 6.544, 24.385], [-3.79, 7.391, 24.772], [-6.969, 10.722, 24.836], [-9.954, 13.715, 24.79], [-0.868, 4.396, 24.794], [-4.686, 9.694, 25.814], [-7.64, 13.037, 26.107], [1.429, 3.514, 25.85], [-1.512, 6.699, 26.035], [-6.708, 7.689, 25.952], [-9.698, 10.942, 25.944], [-0.618, 1.487, 25.951], [-3.625, 4.58, 25.935], [-2.324, 9.054, 27.018], [-5.295, 12.026, 27.016], [-8.7, 15.364, 27.002], [0.782, 5.848, 27.117], [-4.467, 6.804, 27.462], [-7.604, 9.916, 27.554], [-10.821, 13.066, 27.379], [-1.432, 3.702, 27.529], [-4.98, 9.392, 28.502], [-8.442, 12.364, 28.631], [1.14, 3.205, 28.565], [-1.916, 6.229, 28.69], [-7.018, 7.298, 28.75], [-10.506, 10.202, 28.488], [-0.996, 1.132, 28.756], [-4.008, 4.16, 28.723]]}}], "notes_on_the_results": {"notes": ["in 1 of its 2 cells the two crystals have mixed, so the interface isn't abrupt: the barrier there is that of the mixed layer found, and not of the contact's own crystal and face, and the interface energy includes the heat of that reaction, as far as this thin cell and short search let it go", "the search could add or remove atoms at the chemical potentials given, as if from a reservoir, and the interface energy includes what that gained; had the two crystals been their only source, with pure elements left over or the alloy's proportions shifted, the same cells would give 1.03 J/m², or less if those elements reacted in turn", "along (001) this ordered alloy is a stack of pure planes, and the search tried only three of each face's four endings, so which parent compound's layer meets the contact, and a surplus of up to a plane, may come from that limit or from only a slight preference"]}, "run_times": ["structure search with the learned potential PET-MAD, 2 runs (178 to 212 atoms): 994 to 1,203 s each on 16 vCPUs (AMD EPYC).", "r²SCAN relaxation in our DFT code (178 atoms): 319 s on 16 vCPUs (AMD EPYC).", "r²SCAN single point in our DFT code (178 atoms): 550 s on 60 vCPUs (Intel Xeon).", "r²SCAN relaxation in our DFT code (212 atoms): 466 s on 60 vCPUs (AMD EPYC).", "r²SCAN single point in our DFT code (212 atoms): 261 s on 60 vCPUs (Intel Xeon)."]}